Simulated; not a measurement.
{"formula": "GeTe", "space_group": "R-3m", "property": "orbital make-up of the electronic states", "method": {"name": "r²SCAN+rVV10, with Löwdin's projections of the states", "program": "our DFT code", "known_error": "In our tests on 61 crystals, our DFT code and VASP agreed within 0.05 eV on a centre and 1 point on a share nine times in ten, but another choice of orbitals often changes a share by 10 to 60% of itself, and typically moves a centre by 0.1 eV, or by 0.3 for an early metal's d and 0.7 for a metal's p."}, "notes": ["Our DFT code projects the states on free atoms' orbitals, made orthogonal by Löwdin's method, and our own script averages over energy, so counts and shares are approximate.", "A shell's centre is the mean energy of the middle 80% of its filled states, over all its element's atoms, and its marks are the means around their 10% and 90% points. Its count includes its share of the bonds, so a formally empty shell has one too.", "Energies are from the Fermi level, and states are counted down to −17 eV. A shell may have gaps between its marks, so its centre is a mean and needn't be a level. Weight in a distant band can pull a mark far out, and the centre too.", "Densities of states are of both spins, and are converged to about 5%, except beside narrow peaks and in dips. Those at the Fermi level are averaged over about 0.1 eV, so beside a steep edge they take in its tail.", "The rest of the states lies in shells that aren't named, such as most elements' outer s, or in no orbital, as between the atoms.", "These states are calculated without spin–orbit coupling, which would split Te 5p."], "caution": "The crystal's structure or ground state is in some doubt; see the notes after the results.", "values": {"filled_shells": {"Ge 4s": {"electrons_per_atom": 1.7, "centre_eV": -8.58, "lower_mark_eV": -13.0, "upper_mark_eV": -2.5}, "Ge 4p": {"electrons_per_atom": 2.4, "centre_eV": null, "lower_mark_eV": null, "upper_mark_eV": -2.1}, "Te 5s": {"electrons_per_atom": 1.8, "centre_eV": -12.02, "lower_mark_eV": -13.6, "upper_mark_eV": -7.3}, "Te 5p": {"electrons_per_atom": 4.1, "centre_eV": -3.61, "lower_mark_eV": -7.3, "upper_mark_eV": -1.8}}, "states_at_the_fermi_level_per_eV_per_atom": 0.034, "mean_states_per_eV_per_atom_in_ranges_from_the_fermi_level": {"−1.5 to 0 eV": 0.13, "−0.3 to 0 eV": 0.022, "0 to 0.3 eV": 0.096, "0 to 1.5 eV": 0.71}, "shares_at_the_fermi_level_percent": {"Te 5p": 37, "Ge 4p": 36, "Ge 4s": 17, "Te 5s": 4, "the rest": 6}, "states_at_the_fermi_level_per_eV_per_atom_of_its_element": {"Ge 4s": 0.011, "Ge 4p": 0.024, "Te 5s": 0.003, "Te 5p": 0.025}}, "structure": {"cell": {"a": 4.016, "c": 24.468}, "sites": [["Ge", "6c", 0, 0, 0.1293], ["Te", "6c", 0, 0, 0.4023]], "relaxed_in": "r²SCAN+rVV10", "starting_structure": "a calculated one from the Alexandria database"}, "ground_state": {"method": "r²SCAN+rVV10", "program": "our DFT code", "energy_above_hull_meV_per_atom": 0, "magnetic_order": "none"}, "notes_on_the_results": {"notes": ["Part of Ge 4p lies far down, among the s bands, which pull its lower mark down to −11.6 eV, and can pull its centre too, which comes out at −4.79 eV, so neither is given as a value.", "Within 1.5 eV of the Fermi level the density of states, per eV and atom and averaged over about 0.1 eV, is highest (1.22) at +1.20 eV. Within 1.5 eV of the Fermi level it is lowest (0.019) at −0.10 eV.", "The remaining notes are on the crystal's structure and ground state.", "The ground state's bands, in r²SCAN+rVV10, touch or overlap only slightly, and that functional can close a real gap."]}, "run_times": {"this_property": ["Our DFT code, r²SCAN+rVV10 single point with density of states (4 atoms, 10×10×10 k-mesh, 19×19×19 k-mesh for the density of states): 17 s on 16 vCPUs (AMD EPYC)."]}}